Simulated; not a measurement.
{"formula": "C12H28O4P2PtS4", "space_group": "P-1", "property": "refractive index and optical absorption", "method": {"name": "r²SCAN+rVV10 by independent particles, moved to HSE06's gap, without excitons, local fields, phonons or spin–orbit coupling", "program": "dft", "known_error": "In our tests on three crystals of molecules or rare-gas atoms the refractive index was 6 to 9% too high, partly because their relaxed cells are denser than the measured ones."}, "notes": ["If p, d or f levels of Pt form a band edge, spin–orbit coupling mixes them, which can brighten a weak or forbidden transition, though not one that parity forbids, and can shrink the spread between polarisations.", "If this gap lies between the filled and the empty d levels of Pt, excitations within that shell can absorb light far below it.", "The onsets rest on HSE06's gap, which is too narrow in such crystals, and leave out excitons, which lower a real edge and so take back much of that error, or reverse it. In our two tests, that gap lay 0.3 and 0.4 eV above the measured edge of absorption.", "Coordinates of k are in the reciprocal axes of the conventional cell.", "The remaining notes are on the crystal's structure and ground state.", "In a crystal of molecules, the gap in r²SCAN+rVV10 was typically 35 to 45% narrower than by G₀W₀ in our tests."], "caution": "Some of these results are doubtful; see the notes after them.", "structure": {"cell": {"a": 6.161, "b": 8.22, "c": 10.717, "alpha": 101.08, "beta": 95.54, "gamma": 96.51}, "sites": [["Pt", "1a", 0, 0, 0], ["H", "2i", 0.0104, 0.4235, 0.3135], ["H", "2i", 0.0234, 0.1691, 0.4894], ["H", "2i", 0.0528, 0.5941, 0.0862], ["H", "2i", 0.1102, 0.666, 0.8454], ["H", "2i", 0.1935, 0.4794, 0.7618], ["H", "2i", 0.1928, 0.3646, 0.5216], ["H", "2i", 0.221, 0.2043, 0.3026], ["H", "2i", 0.2794, 0.1979, 0.5883], ["H", "2i", 0.2732, 0.3521, 0.0708], ["H", "2i", 0.3636, 0.7907, 0.5152], ["H", "2i", 0.3994, 0.4366, 0.2289], ["H", "2i", 0.3761, 0.7994, 0.6831], ["H", "2i", 0.4419, 0.5499, 0.1062], ["H", "2i", 0.4351, 0.6182, 0.5794], ["C", "2i", 0.0538, 0.5481, 0.7774], ["C", "2i", 0.1229, 0.5536, 0.1711], ["C", "2i", 0.1937, 0.2294, 0.5038], ["C", "2i", 0.3085, 0.1748, 0.3876], ["C", "2i", 0.3218, 0.4681, 0.1423], ["C", "2i", 0.4511, 0.7548, 0.5969], ["P", "2i", 0.1812, 0.8815, 0.2344], ["O", "2i", 0.1998, 0.706, 0.2702], ["O", "2i", 0.2947, 0.9912, 0.3666], ["S", "2i", 0.1284, 0.0768, 0.8174], ["S", "2i", 0.3289, 0.92, 0.0809]], "relaxed_in": "r²SCAN+rVV10", "starting_structure": "a measured one from the Crystallography Open Database"}, "values": {"refractive_index_at_long_wavelengths": 1.75, "electronic_permittivity": 3.05, "refractive_index_at_589_nm": 1.78, "refractive_index_at_589_nm_by_polarisation": {"at 33° from b": 1.67, "at 25° from a": 1.8, "at 37° from c": 1.87}, "birefringence_at_long_wavelengths": 0.172, "birefringence_at_589_nm": 0.198, "abbe_number": 31, "onset_of_direct_absorption_at_1_per_μm_eV": 3.85, "onset_above_band_gap_eV": 0.11, "onset_of_direct_absorption_at_10_per_μm_eV": 4.85, "direct_absorption_at_589_nm_per_μm": 0, "efficiency_of_an_ideal_solar_cell_0.5_μm_thick_by_direct_absorption_percent": 0.1}, "ground_state": {"method": "r²SCAN+rVV10", "program": "dft", "energy_above_hull_meV_per_atom": 72, "magnetic_order": "none"}, "notes_on_the_results": {"notes": ["Every transition is moved up by 1.03 eV, which makes the least direct gap 3.85 eV, as in HSE06. The band gap in HSE06 is 3.74 eV, and without phonons nothing is absorbed between the two.", "The transition across r²SCAN+rVV10's least direct gap, at the zone-boundary point k = (0, 0, 0.5), is forbidden or nearly so: its Kane energy 2|p|²/m is under 0.01 eV. The first transition at that point whose mean Kane energy is 1 eV or more lies 1.00 eV higher.", "Some polarisation reaches 1 per μm at 3.85 eV, but from 4.12 to 4.78 eV none does, and only at 5.98 eV do they all. The first polarisation lies at 15° from a and the last at 24° from b, 89° apart. In between, the strongest absorption falls back to 0.00 per μm, at 4.29 eV.", "Up to 11 eV, the mean ε₂, smoothed by 0.1 eV, has peaks of 2.2 at 5.5 eV, 2.7 at 6.3 eV, 3.0 at 7.3 eV and 2.4 at 8.5 eV.", "Spin–orbit coupling, which is left out, narrows the least direct gap by 0.07 eV, and may move the onsets by as much.", "A weaker band lies below the main absorption, and the onset at 1 per μm may be either's.", "The remaining notes are on the crystal's structure and ground state.", "Its volume ends 6% smaller than in the measured structure from which it began. The calculation leaves out thermal and zero-point expansion."]}, "run_times": {"this_property": ["HSE06 single point with band energies (51 atoms, 24 k-points, bands at 6 k-points): 38 s on 32 vCPUs (Intel Xeon).", "r²SCAN+rVV10 single point with independent-particle optics (51 atoms, 40 k-points, 207 bands, k·p interpolation between the k-points): 65 s on 16 vCPUs (Intel Xeon).", "r²SCAN+rVV10 single point with independent-particle optics (51 atoms, 40 k-points, 1 k-point for the optics, 77 empty bands): 45 s on 16 vCPUs (Intel Xeon).", "Together these used 50 vCPU-minutes."]}}